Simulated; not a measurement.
{"formula": "RbCl", "space_group": "Fm-3m", "property": "the elastic constants, and the bulk, shear and Young's moduli, in a hybrid", "method": {"name": "small strains in a hybrid, starting from the crystal as relaxed in r²SCANh", "program": "dft", "run_in": "r²SCANh", "as_run": ["The DFT code strained the relaxed crystal in r²SCANh. Its stresses are corrected for a coarse k-mesh by runs of r²SCAN."], "in_general": "The crystal is strained slightly along each independent direction, in the hybrid that relaxed it and its own magnetic order. Each cell's atoms are relaxed on a coarse k-mesh, and r²SCAN's change of stress on a fine one corrects for that, except in a magnetic or correlated insulator, or where a strain nearly closes r²SCAN's gap. The moduli are Hill's means at 0 K. The DFT code relaxes the crystal and each strained cell's atoms, and gives the stresses. Our own scripts combine them and fit the constants."}, "notes": ["The DFT code strained the relaxed crystal in r²SCANh. Its stresses are corrected for a coarse k-mesh by runs of r²SCAN."], "caution": "Some of these results are doubtful; see the notes after them.", "values": {"bulk_modulus_in_GPa": 17, "shear_modulus_in_GPa": 8, "Young's_modulus_in_GPa": 22}, "structure": {"cell": {"a": 6.612}, "sites": [["Rb", "4a", 0, 0, 0], ["Cl", "4b", 0.5, 0.5, 0.5]], "relaxed_in": "r²SCANh", "starting_structure": "a measured one from the Crystallography Open Database"}, "notes_on_the_results": {"notes": ["Elastic constants in GPa (atoms relaxed under strains of about 1%): C₁₁ = 40.2, C₁₂ = 5.0, C₄₄ = 4.9.", "A polycrystal, by Hill's mean: bulk modulus 16.7 GPa, shear modulus 8.4 GPa, Young's modulus 21.6 GPa, Poisson's ratio 0.29. The crystal is so anisotropic that the mean is only a rough guide, since Reuss's and Voigt's bounds put the shear modulus between 6.8 and 9.9 GPa.", "Held at the hybrid's lattice and not its own, and with its atoms relaxed, r²SCAN gives a bulk modulus of 16.9 GPa and a shear modulus of 8.4 GPa."]}, "run_times": {"this_calculation": ["r²SCAN relaxation in a fixed cell for the elastic constants, 3 runs (2 atoms, 6×6×6 k-mesh, 1 step): 1 to 2 s each on 4 vCPUs (AMD EPYC), summing to 5 s.", "r²SCANh relaxation in a fixed cell for the elastic constants, 2 runs (2 atoms, 4×4×4 k-mesh, 1 step): 5 to 6 s each on 16 vCPUs (AMD EPYC).", "r²SCAN single point for the elastic constants, 4 runs (2 atoms): from 1 s (4×4×4 k-mesh) to 1 s (6×6×6 k-mesh) on 4 vCPUs (AMD EPYC), summing to 4 s.", "Together these used 3.5 vCPU-minutes."]}}